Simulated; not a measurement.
{"formula": "Cs2KEuF6", "space_group": "Fm-3m", "property": "magnetic ordering temperature, exchange couplings and magnons", "method": {"name": "r²SCAN+U (U = 5.4 eV on Eu) linear response, with a classical Monte Carlo", "program": "The DFT code and UppASD 6.0.2", "known_error": "Our tests had too few crystals with such spins to give its error."}, "notes": ["These values belong to the calculated collinear order, which may well not be the real one, and another order would have others.", "The spins are turned slightly, with all the electrons free to relax, and the energy is mapped on E = −Σ J e·e over pairs of unit vectors, so a positive J favours parallel spins.", "The response is on a k-mesh of 108 points, with 112 empty bands and a smearing of 0.05 eV.", "The remaining notes are on the crystal's structure and ground state.", "r²SCAN puts Eu's filled 4f levels too high, which narrows the gap of a compound of divalent Eu or closes it, and its volume can be 5% too small. It also binds trivalent Eu too weakly, by about 0.6 eV for each Eu atom beyond its usual error, in our test against measurement.", "Beside the open 4f shell of trivalent Ce, Eu or Yb, the gap in r²SCAN usually opens at the 4f levels, and was 4 to 8 times too narrow in our tests on five oxides.", "r²SCAN can choose the wrong magnetic order, or give one to a crystal that really has none."], "caution": "Some of these results are doubtful; see the notes after them.", "structure": {"cell": {"a": 9.531}, "sites": [["Cs", "8c", 0.25, 0.25, 0.25], ["K", "4a", 0, 0, 0], ["Eu", "4b", 0.5, 0.5, 0.5], ["F", "24e", 0.2672, 0, 0]], "relaxed_in": "r²SCAN", "starting_structure": "a calculated one from the Alexandria database"}, "values": {"curie_temperature_K": null}, "ground_state": {"method": "r²SCAN", "program": "dft", "energy_above_hull_meV_per_atom": 0, "magnetic_order": "ferromagnetic", "kind_of_order_is_decided_in_this_method": false}, "notes_on_the_results": {"notes": ["In this calculation it is an insulator. Its spins are Eu 5.99 μB, with what they induce around them.", "No coupling reaches 0.01 meV, so its spins are as good as free, and there are no values.", "In our tests this response put near neighbours' couplings up to about 4 meV too far in favour of the order that it started from. With couplings as weak as these, that can decide whether the order is stable, and raise its temperature and its magnons' energies and speeds.", "The remaining notes are on the crystal's structure and ground state.", "Its Eu has a moment of about 6 μB, which marks it as trivalent, or nearly so. The real trivalent ion has no moment in its ground state, since its orbital moment, which is left out here, cancels its spin. r²SCAN also puts its one empty majority-spin 4f level at or just above the Fermi level, which closes any real gap or makes it far too narrow.", "The magnetic order is undecided, since the lowest states are too close to rank with confidence.", "A distortion to a lower symmetry strains the crystal by up to 0.3% and shifts atoms by up to 0.05 Å, which is averaged out in the structure that is given."]}, "run_times": {"this_property": ["r²SCAN+U single point (10 atoms, 4×4×4 k-mesh, spin-polarised, light settings): 12 s on 4 vCPUs (Intel Xeon).", "r²SCAN+U single point with exchange couplings (10 atoms, 108 k-points, spin-polarised): 77 s on 16 vCPUs (Intel Xeon).", "Together these used 21 vCPU-minutes."]}}